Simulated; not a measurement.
{"formula": "Cd2GeSiAs4", "space_group": "I-4", "property": "infrared spectrum", "method": {"name": "r²SCAN+rVV10, from the harmonic vibrations at Γ and the Born charges, with the response to a field in r²SCAN", "program": "dft", "known_error": "In our tests of r²SCAN on 200 measured infrared and Raman lines of 41 crystals, half of the frequencies were within 1.6% and nine in ten within 7%, soft ones worst, but no intensity was compared with a measurement."}, "notes": ["By symmetry, the optical modes are 3A, seen in Raman spectra alone; and 6B + 6E, seen in both Raman and infrared spectra.", "The lines are at their harmonic, transverse frequencies. Stability away from Γ wasn't calculated. Only some are described one by one, mostly the strongest. Intensities are areas, averaged over directions and for a mole of the formula as it's written. A relative one has the largest as 100. Brackets give the direction of the field that is absorbed. Only the main shares of the kinetic energy are given. A line with no motion named may still stretch bonds."], "caution": "The crystal's structure or ground state is in some doubt; see the notes after the results.", "structure": {"cell": {"a": 5.925, "c": 11.07}, "sites": [["Cd", "2a", 0, 0, 0], ["Cd", "2c", 0, 0.5, 0.25], ["Ge", "2b", 0, 0, 0.5], ["Si", "2d", 0, 0.5, 0.75], ["As", "8g", 0.2159, 0.2557, 0.6278]], "relaxed_in": "r²SCAN+rVV10", "starting_structure": "a calculated one from the Open Quantum Materials Database"}, "values": {"infrared_active_lines": 12, "strongest_line_cm-1": 381, "its_intensity_km_per_mol": 520, "total_intensity_km_per_mol": 1515, "highest_polar_longitudinal_frequency_cm-1": 389, "lines": [{"frequency_cm-1": 47, "symmetry": "E (⊥ c)", "relative_intensity": 0, "raman_active": true, "kinetic_energy": "Cd 62%, As 34%"}, {"frequency_cm-1": 103, "symmetry": "E (⊥ c)", "relative_intensity": 6, "raman_active": true, "kinetic_energy": "As 44%, Cd 27%, Ge 22%"}, {"frequency_cm-1": 169, "symmetry": "E (⊥ c)", "relative_intensity": 33, "raman_active": true, "kinetic_energy": "Cd 41%, As 41%"}, {"frequency_cm-1": 197, "symmetry": "E (⊥ c)", "relative_intensity": 20, "raman_active": true, "kinetic_energy": "As 67%, Cd 32%"}, {"frequency_cm-1": 199, "symmetry": "B (∥ c)", "relative_intensity": 33, "raman_active": true, "kinetic_energy": "As 65%, Cd 24%"}, {"frequency_cm-1": 260, "symmetry": "E (⊥ c)", "relative_intensity": 45, "raman_active": true, "kinetic_energy": "Ge 52%, As 47%", "motion": "stretches Ge–As"}, {"frequency_cm-1": 261, "symmetry": "B (∥ c)", "relative_intensity": 13, "raman_active": true, "kinetic_energy": "Ge 50%, As 49%", "motion": "stretches Ge–As"}, {"frequency_cm-1": 375, "symmetry": "B (∥ c)", "relative_intensity": 39, "raman_active": true, "kinetic_energy": "Si 81%, As 19%", "motion": "stretches Si–As"}, {"frequency_cm-1": 381, "symmetry": "E (⊥ c)", "relative_intensity": 100, "raman_active": true, "kinetic_energy": "Si 80%, As 19%", "motion": "stretches Si–As"}], "all_absorbing_lines_cm-1": [47, 72, 78, 103, 169, 197, 199, 208, 260, 261, 375, 381], "their_relative_intensities": [0, 0, 1, 6, 33, 20, 33, 1, 45, 13, 39, 100]}, "ground_state": {"method": "r²SCAN+rVV10", "program": "dft", "energy_above_hull_meV_per_atom": 0, "magnetic_order": "none"}, "notes_on_the_results": {"notes": ["The Born charges, as means over directions and each element's atoms, are 2.15 for Cd, 2.09 for Ge, 1.94 for Si and −2.08 for As.", "The remaining notes are on the crystal's structure and ground state.", "At its size, the gap in r²SCAN+rVV10 is typically 20 to 40% too narrow, by our tests, and can be under half the real one."]}, "run_times": {"this_property": ["r²SCAN+rVV10 finite-difference Γ-point phonons with their ground state (8 atoms, 200 k-points): 6.1 min on 16 vCPUs (Intel Xeon).", "r²SCAN DFPT permittivity and Born charges with their ground state (8 atoms, 200 k-points, 5,280-point k-mesh for the field's response in a reduced basis): 46 min on 32 vCPUs (Intel Xeon).", "Together these used 26 vCPU-hours."]}}